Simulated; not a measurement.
{"formula": "Li2SrTa2O7", "space_group": "I4/mmm", "property": "band gap under pressure", "method": {"name": "r²SCAN, from cells of slightly less and more volume with the shape and atoms relaxed, at 0 K", "program": "dft", "known_error": "In our tests of r²SCAN on nine mostly stiff crystals without moments, the gap's dE/d ln V was on average 1.0 eV from the measured one and its dE/dP 7 meV per GPa, though a soft crystal's error per GPa can be many times that."}, "notes": ["The slopes leave out spin–orbit coupling, which can change them.", "The remaining notes are on the crystal's structure and ground state.", "The gap in r²SCAN is typically 20 to 30% too narrow, by our tests."], "caution": "Some of these results are doubtful; see the notes after them.", "structure": {"cell": {"a": 3.948, "c": 18.17}, "sites": [["Li", "4d", 0, 0.5, 0.25], ["Sr", "2a", 0, 0, 0], ["Ta", "4e", 0, 0, 0.3846], ["O", "2b", 0, 0, 0.5], ["O", "4e", 0, 0, 0.2816], ["O", "8g", 0, 0.5, 0.1047]], "relaxed_in": "r²SCAN", "starting_structure": "a calculated one from the Materials Project"}, "values": {"gap_slope_with_pressure_meV_per_GPa": 5.6, "gap_slope_with_log_volume_eV": -0.54, "least_direct_gap_slope_with_log_volume_eV": 0.58, "hydrostatic_bulk_modulus_GPa": 96.2}, "ground_state": {"method": "r²SCAN", "program": "dft", "energy_above_hull_meV_per_atom": 0, "band_gap_eV": 2.71, "band_gap_with_spin_orbit_eV": 2.69, "magnetic_order": "none"}, "notes_on_the_results": {"notes": ["With 2% less and more volume (steps of 0.02 in ln V), and the shape and atoms relaxed, the pressure changes by +1.95 and −1.90 GPa, which is a bulk modulus of 96.2 GPa. Each 1% of volume changes a by 0.09% and c by 0.81%.", "The r²SCAN gap changes by +10 meV when squeezed and by −12 meV when stretched, so dE/d ln V is −0.54 eV and dE/dP is 5.6 meV per GPa.", "The least direct gap changes by −13 meV when squeezed and by +11 meV when stretched, so its dE/d ln V is 0.58 eV and its dE/dP is −6.1 meV per GPa.", "A slope of under 1 eV in the volume is within the method's error, so even its sign is unsure."]}, "run_times": {"this_property": ["r²SCAN relaxation in a fixed cell, 5 runs (12 atoms, 256 k-points): from 7 s (1 step) to 11 s (5 steps) on 16 vCPUs (AMD EPYC), summing to 43 s.", "r²SCAN single point with band energies, 3 runs (12 atoms, 64 k-points, bands at 29 k-points): 7 to 8 s each on 4 vCPUs (AMD EPYC), summing to 23 s.", "Together these used 13 vCPU-minutes."]}}